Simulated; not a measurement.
{"formula": "TiW", "space_group": "Amm2", "property": "surface energy and work function", "of": {"face": "(0 0 1)", "terminations": ["Ti, with 3 W at 0.11 Å beneath it as cut", "Ti3W, with 3 W at 2.24 Å beneath it as cut"]}, "method": {"name": "r²SCAN on a slab", "program": "dft", "known_error": "In our r²SCAN tests, work functions were 0.2 eV too low on average and up to 0.7 (37 faces of 16 crystals), and five elements' mean surface energies within 21% of measurement; compounds' are untested."}, "notes": ["The surface stress is rough: in our test on one face of a metal, it went from 0.8 to 1.9 N/m with the mesh and the thickness.", "The slab's two sides differ, so its energy and stress are their means, and any pair of numbers is in the order of the terminations.", "The slab is bare and stoichiometric. A learned potential (PET-OMat) chose its cut and starting positions, from which r²SCAN relaxed it, with its middle held. A reconstruction may have been missed, and no other thickness was tried.", "The values leave out spin–orbit coupling."], "structure": {"cell": {"a": 4.477, "b": 6.385, "c": 8.997}, "sites": [["Ti", "2a", 0, 0, 0], ["Ti", "2b", 0.5, 0, 0.2334], ["Ti", "4d", 0, 0.2336, 0.7402], ["W", "2a", 0, 0, 0.4856], ["W", "2b", 0.5, 0, 0.7443], ["W", "4e", 0.5, 0.2465, 0.4894]], "relaxed_in": "r²SCAN", "starting_structure": "a calculated one from the Open Quantum Materials Database", "slab": {"atoms": 24, "thickness_A": 13.5, "surface_cell": {"a": 4.48, "b": 6.39, "gamma": 90.0}}}, "values": {"mean_surface_energy_J_per_m2": 2.62, "work_function_eV": [4.67, 4.52], "mean_tensile_surface_stress_averaged_over_directions_N_per_m": 2.8, "outer_atoms_move_out_from_slab_middle_A": [{"Ti": 0.1}, {"W": -0.17, "Ti": -0.06}]}, "ground_state": {"method": "r²SCAN", "program": "dft", "energy_above_hull_meV_per_atom": 45, "magnetic_order": "none"}, "notes_on_the_results": {"notes": ["The cut breaks 28.0 Ti–W (2.73 to 3.18 Å), 14.0 Ti–Ti (2.75 to 3.07 Å) and 14.0 W–W (2.78 to 3.23 Å) bonds per nm², for the two new faces together.", "Another cut of this face gives 2.59 J/m², as the mean of its two sides."]}, "run_times": {"this_property": ["The learned potential PET-OMat, first guess at the structure, which DFT may not use (8 atoms): 7 s on 4 vCPUs (Intel Xeon).", "The learned potential PET-OMat, screening and relaxations of candidate slabs, 3 runs (at most 112 atoms): from 36 s (1 face) to 88 s (12 faces) on 16 vCPUs, summing to 2.9 min.", "r²SCAN relaxation in a fixed cell, 5 runs (cell with vacuum): from 41 s (24 atoms, 54 k-points, 5 steps) to 3.0 min (48 atoms, 36 k-points, 7 steps) on 16 vCPUs (AMD EPYC), summing to 6.7 min.", "r²SCAN single point, 9 runs: from 21 s (8 atoms, 1,500 k-points) to 2.6 min (48 atoms, 64 k-points, cell with vacuum) on 16 vCPUs, summing to 8.6 min.", "Together these used 4.9 vCPU-hours.", "These runs were for 5 cuts of its faces together."]}}